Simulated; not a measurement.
{"formula": "FrTlTe2", "space_group": "I4/mcm", "property": "refractive index and optical absorption", "method": {"name": "r²SCAN with spin–orbit coupling, by independent particles, with the shift that would give HSE06's gap without the coupling, and without excitons, local fields or phonons", "program": "dft", "known_error": "In our tests it missed 15 measured gaps of compounds of Tl, Pb or Bi by 0.4 eV on average, mostly too low, and eight refractive indices were 4% too high."}, "notes": ["Each transition is smeared by 0.1 eV, which limits how well an onset is placed.", "The remaining notes are on the crystal's structure and ground state.", "Nearly all the compounds of Fr from which the hull is built are copies of like elements' compounds, so a missing competing phase is likelier than usual.", "With spin–orbit coupling a gap in r²SCAN+rVV10 is usually too narrow, so it needn't be nearer the real one than the gap without."], "caution": "Some of these results are doubtful; see the notes after them.", "values": {"refractive_index_at_long_wavelengths": 2.78, "electronic_permittivity": 7.71, "refractive_index_at_589_nm": 3.25, "refractive_index_at_589_nm_by_polarisation": {"across c": 2.93, "along c": 3.82}, "birefringence_at_long_wavelengths": 0.382, "birefringence_at_589_nm": 0.885, "abbe_number": null, "onset_of_direct_absorption_at_1_per_μm_eV": 1.66, "onset_above_band_gap_eV": 1.03, "onset_of_direct_absorption_at_10_per_μm_eV": 1.88, "direct_absorption_at_589_nm_per_μm": 21, "efficiency_of_an_ideal_solar_cell_0.5_μm_thick_by_direct_absorption_percent": 7.6}, "structure": {"cell": {"a": 9.221, "c": 7.72}, "sites": [["Fr", "4a", 0, 0, 0.25], ["Tl", "4b", 0, 0.5, 0.25], ["Te", "8h", 0.1661, 0.6661, 0]], "relaxed_in": "r²SCAN+rVV10", "starting_structure": "a guess, made by putting other elements into a structure that a learned potential had relaxed, and scaling its cell"}, "ground_state": {"method": "r²SCAN+rVV10", "program": "dft", "energy_above_hull_meV_per_atom": 19, "magnetic_order": "none"}, "notes_on_the_results": {"notes": ["Every transition is moved up by 0.49 eV, which without the coupling would make the least direct gap 1.57 eV, as in HSE06. The coupling leaves r²SCAN's least direct gap as it is. It narrows r²SCAN's band gap by 0.28 eV, and the same change turns the 0.92 eV in HSE06 into 0.64 eV.", "The absorption at 589 nm is rough: near that height above the edge, a sum on this k-mesh without the coupling is up to 40% off the converged absorption. The absorption that is given below without the coupling is the converged one.", "Some polarisation reaches 1 per μm at 1.63 eV, and at 1.75 eV all of them do, a spread of 0.12 eV. By axis, it is first reached at 1.63 eV across c and 1.75 eV along c.", "Up to 9 eV, the mean ε₂, smoothed by 0.1 eV, has peaks of 8.3 at 2.6 eV, 6.9 at 3.7 eV and 8.0 at 6.0 eV.", "Light of 589 nm lies above the direct gap, so the index there is the real part of a complex one, which we haven't tested and which can change fast with the wavelength. The mean index doesn't rise from 656 nm to 486, where it is 3.78 and 3.14, so it has no Abbe number.", "Sunlight (AM1.5G) offers 61.2 mA/cm² above the band gap of 0.64 eV, of which a film 500 nm thick on a mirror, with no reflection at its front, absorbs 24.2 by direct transitions. With only the radiative loss of a perfect absorber with that gap, a film's efficiency would be 7.6%. With so indirect a gap a real film also absorbs with a phonon's help, as silicon does, and could be far more efficient.", "Without the coupling, by the same functional and shift, absorption would reach 1 per μm at 1.86 eV, which is 0.94 eV above its band gap of 0.92 eV; the spread between polarisations would be 0.09 eV; at 589 nm the absorption would be 14 per μm and the index 3.75; a film's efficiency would be 10.6%.", "The remaining notes are on the crystal's structure and ground state.", "In r²SCAN+rVV10, a gap as narrow as this crystal's is often half the real one, or less."]}, "run_times": {"this_property": ["r²SCAN single point, 2 runs (8 atoms): 9 s (3×3×3 k-mesh) and 17 s (5×5×5 k-mesh) on 4 vCPUs (Intel Xeon).", "r²SCAN single point with band energies, 2 runs (8 atoms, 4×4×4 k-mesh): 20 s (bands at 15 k-points) and 40 s (bands at 61 k-points) on 4 vCPUs (Intel Xeon).", "HSE06 single point with band energies (8 atoms, 45 k-points, bands at 4 k-points): 21 s on 32 vCPUs (Intel Xeon).", "r²SCAN+SOC single point with band energies (8 atoms, 45 k-points, with a search for the band edges over many further k-points): 2.8 min on 16 vCPUs (Intel Xeon).", "r²SCAN+SOC ground state and band symmetries (8 atoms, 4×4×4 k-mesh): 88 s on 16 vCPUs (Intel Xeon).", "r²SCAN+SOC single point with independent-particle optics (8 atoms, 5×5×5 k-mesh, 15×15×15 k-mesh for the optics, 110 empty bands): 47 min on 16 vCPUs (Intel Xeon).", "r²SCAN single point with independent-particle optics (8 atoms, 5×5×5 k-mesh, 15×15×15 k-mesh for the optics, 55 empty bands): 2.9 min on 16 vCPUs (Intel Xeon).", "r²SCAN single point with independent-particle optics (8 atoms, 5×5×5 k-mesh, 55 empty bands, k·p interpolation between the k-points): 5.5 min on 4 vCPUs (Intel Xeon).", "Together these used 15 vCPU-hours."]}}